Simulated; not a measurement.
{"formula": "Th2Co2Au", "space_group": "Cmmm", "property": "optical response and colour of a metal", "method": {"name": "r²SCAN", "program": "dft", "known_error": "In our tests on 21 metals, its reflectance near 633 nm missed the measured one by 4 percentage points in the median, but by 19 to 28 in copper, TiN and AuAl₂, and in an earlier test by 38 in VN."}, "notes": ["The spectrum is that of independent particles, without local fields or spin–orbit coupling. The free electrons' damping isn't calculated, but taken as 0.1 eV. The transitions between bands are smeared by 0.1 eV, and their lifetimes, which would smooth peaks and dips, are left out.", "A reflectance is a flat surface's at normal incidence, and the colour is that of its mirror reflection in daylight. They and ε are means over polarisations. The film is free-standing and has that mean ε, and the sunlight is AM1.5G. The sphere is far smaller than the wavelength, and a value for a range is a mean over photon energy.", "r²SCAN puts the filled d bands of Au too high, so any transitions from them begin too low, in a true metal by some tenths of an eV.", "The lowest plasmon is taken as the first energy at which ε₁ rises through zero with an ε₂ under 2, or under 5 if that zero is sharp. The strongest peak of energy loss can lie far higher. Over 8 eV ε₁ often grazes zero, so the plasmon can be many eV wide, and another zero could have counted. Its energy hasn't been tested against measurement.", "The remaining notes are on the crystal's structure and ground state.", "r²SCAN puts the magnetic metals Cr, Fe and Co too low in energy beside many of their compounds, so one that has been made can seem unstable, most of all where that element is among its competing phases."], "caution": "The crystal's structure or ground state is in some doubt; see the notes after the results.", "values": {"unscreened_plasma_energy_of_free_electrons_eV": 4.17, "least_unscreened_plasma_energy_over_polarisations_eV": 3.12, "polarisation_of_plasmon_and_onset": "along c", "lowest_plasmon_eV": 13.7, "interband_onset_eV": null, "reflectance_percent": {"450 nm": 57, "550 nm": 59, "633 nm": 61, "650 nm": 61}, "permittivity_at_633_nm": {"ε1": -2.8, "ε2": 28}, "interband_ε2": {"0.5 eV": 72, "0.75 eV": 49, "1 eV": 37, "1.25 eV": 32, "1.5 eV": 30, "2 eV": 27, "3 eV": 16, "5 eV": 10}, "plasmonic_quality_−ε1/ε2_at_633_nm": 0.1, "colour_CIELAB": {"L*": 82, "a*": 0, "b*": 2, "C*": 2}, "sunlight_absorbed_by_an_opaque_piece_percent": 39, "daylight_through_a_10_nm_film_percent": 18, "width_of_hyperbolic_range_eV": 0.0, "absorption_of_a_small_sphere_in_water_um2_per_um3": {"400 to 700 nm": 13, "700 to 1350 nm": 4.2}, "mean_interband_ε2_from_800_to_2500_nm": 42}, "structure": {"cell": {"a": 3.829, "b": 14.278, "c": 3.682}, "sites": [["Th", "4i", 0, 0.1399, 0], ["Co", "4j", 0, 0.3148, 0.5], ["Au", "2c", 0.5, 0, 0.5]], "relaxed_in": "r²SCAN", "starting_structure": "a guess, made by putting other elements into another crystal's structure, and relaxing or resizing it with learned potentials"}, "ground_state": {"method": "r²SCAN", "program": "dft", "energy_above_hull_meV_per_atom": 16, "magnetic_order": "none"}, "notes_on_the_results": {"notes": ["The free electrons' plasma energy is 4.17 eV (4.5 along a, 3.1 along b and 4.7 along c). The plasmon is given for light polarised along c, where the crystal conducts best. That polarisation's ε₁ first rises through zero at 1.41 eV, but with an ε₂ of 35 that is too damped to count as a plasmon. The lowest zero that is sharp, or has little loss, is the plasmon at 13.70 eV.", "For light polarised along c, the ε₂ of the transitions between bands is already over 1 at 0.3 eV, the lowest energy that is looked at, so no onset is given. A clear window, in which it stays under 1 just above the plasmon, is looked for only where the plasmon lies under 5 eV.", "At 633 nm, by axis, ε is −7.9 + 28i along a, 9.1 + 26i along b and −9.6 + 30i along c. Depending on the polarisation, it reflects 64% along a, 54% along b and 66% along c, a contrast of 13 points by the unrounded values.", "The absorption of a small sphere of it in water has no strong, clear peak between 0.5 and 5 eV, but rises to 52 μm² per μm³ by 5 eV. The sphere's plasmon needs ε₁ near −3.5 and a small ε₂.", "From 0.75 eV to 2.39 eV, ε₁ is negative for one polarisation and positive for another, and that is the widest of several such stretches. But to count as hyperbolic it has to be larger in size than ε₂ in both, and no such range is 0.05 eV wide. Within that stretch it comes nearest at 1.98 eV, where ε is −7.9 + 27i along a, 8.5 + 26i along b and −9.5 + 30i along c.", "The remaining notes are on the crystal's structure and ground state.", "Learned potentials relaxed some other structures of this formula and put them higher, and DFT didn't calculate them, so one may still be lower."]}, "run_times": {"this_property": ["r²SCAN single point with independent-particle optics (5 atoms, 540 k-points, 104 bands, k·p interpolation between the k-points): 49 s on 4 vCPUs (AMD EPYC)."]}}